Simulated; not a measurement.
{"formula": "MgPdAgZn", "space_group": "F-43m", "property": "relaxed structure and formation energy", "method": {"name": "r²SCAN", "program": "dft", "known_error": "On alloys and other crystals with few anions or none in our tests, it missed measured formation enthalpies by 0.05 eV per atom and volumes by 1.5% on average. Its competing phases and elements may have used any of our builds. Put on one zero, their energies agreed within 0.13 meV per atom in nine of ten, but about one magnetic run in fifty ended in another state."}, "notes": ["A learned potential took the relaxation's first steps, and DFT finished it. No distortion of lower symmetry was looked for, except any that an order of spins or orbitals brings, so the crystal may be unstable against one.", "The hull is built from a list of measured and predicted phases of these elements, in the same method. Most of those were relaxed by a learned potential and then loosely by DFT, which in a few left the potential's cell as it was.", "In our tests the cohesive energies of 22 transition metals missed by 0.4 eV per atom on average, and a compound carries its elements' errors in proportion.", "The states at the Fermi level are averaged over about 0.1 eV.", "Our list of phases has no other structure of this formula, so none was compared."], "structure": {"cell": {"a": 6.291}, "sites": [["Mg", "4a", 0, 0, 0], ["Pd", "4c", 0.25, 0.25, 0.25], ["Ag", "4d", 0.75, 0.75, 0.75], ["Zn", "4b", 0.5, 0.5, 0.5]], "relaxed_in": "r²SCAN", "before_relaxation": {"source": "a calculated one from the Open Quantum Materials Database", "space_group": "F-43m", "cell": {"a": 6.363}, "sites": [["Mg", "4a", 0, 0, 0], ["Pd", "4c", 0.25, 0.25, 0.25], ["Ag", "4d", 0.75, 0.75, 0.75], ["Zn", "4b", 0.5, 0.5, 0.5]]}}, "values": {"formation_energy_eV_per_atom": -0.387, "energy_above_hull_meV_per_atom": 32, "cohesive_energy_eV_per_atom": 2.93, "band_gap_eV": 0.0, "states_at_fermi_level_per_eV_per_atom": 0.3, "unenhanced_sommerfeld_coefficient_mJ_per_K2_per_mol_of_atoms": 0.72, "density_g_per_cm3": 8.11, "volume_Å3_per_atom": 15.56, "magnetic_order": "none", "dimensions_of_bonding": 3, "is_polar": false, "nearest_neighbours_Å": {"Mg–Ag": 2.72, "Mg–Pd": 2.72, "Pd–Zn": 2.72}, "neighbours": {"Mg": "4 Pd at 2.72 Å, 4 Ag at 2.72 Å and 6 Zn at 3.15 Å", "Pd": "4 Zn at 2.72 Å, 4 Mg at 2.72 Å and 6 Ag at 3.15 Å", "Ag": "4 Mg at 2.72 Å, 4 Zn at 2.72 Å and 6 Pd at 3.15 Å", "Zn": "4 Pd at 2.72 Å, 4 Ag at 2.72 Å and 6 Mg at 3.15 Å"}, "lowest_mixture_of_other_formulas": [{"formula": "MgAg3", "space_group": "Cmcm", "share_of_atoms": 0.333, "formation_energy_eV_per_atom": -0.13, "structure_is_by_analogy": true}, {"formula": "Mg2PdZn3", "space_group": "R-3m", "share_of_atoms": 0.25, "formation_energy_eV_per_atom": -0.409, "structure_is_from": "Alexandria"}, {"formula": "MgPd2Zn", "space_group": "P4/mmm", "share_of_atoms": 0.25, "formation_energy_eV_per_atom": -0.67, "structure_is_from": "OQMD"}, {"formula": "MgPd4Zn3", "space_group": "P4/mmm", "share_of_atoms": 0.167, "formation_energy_eV_per_atom": -0.634, "structure_is_from": "Alexandria"}], "energy_above_that_mixture_meV_per_atom": 32}, "notes_on_the_results": {"notes": ["The formation energy is relative to hcp Mg, fcc Pd (ferromagnetic in r²SCAN, unlike the real metal; the moments lower that metal by about 10 meV per Pd atom), fcc Ag and hcp Zn.", "No lower state came from starting with parallel spins."]}, "run_times": {"relaxation_and_ground_state": ["The learned potential PET-MAD, first guess at the structure, which DFT may not use (4 atoms): 18 s on 4 vCPUs (Intel Xeon).", "r²SCAN single point, 4 runs (4 atoms): from 4 s (8×8×8 k-mesh, light settings) to 7 s (8×8×8 k-mesh, spin-polarised, light settings) on 4 vCPUs (AMD EPYC), summing to 22 s.", "r²SCAN relaxation, 2 runs (4 atoms, 4 steps): 9 s (9×9×9 k-mesh) and 12 s (15×15×15 k-mesh) on 4 vCPUs (AMD EPYC).", "r²SCAN single point with band energies (4 atoms, 9×9×9 k-mesh, bands at 132 k-points): 10 s on 4 vCPUs (AMD EPYC).", "Together these used 4.7 vCPU-minutes."]}}